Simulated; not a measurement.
{"step": "AlHBr* → AlBr* + H*", "face": "Mo(110)", "about": "Part of a network of reactions for the thermal atomic layer deposition of Mo on itself. The slab was cut from the crystal at rev-vdW-DF2's lattice (a = 3.149 Å), and is 6.7 Å thick, with its lowest 50% of atoms held. In rev-vdW-DF2's tests of this slab with Cl, CO and an adatom, a finer k-mesh than the energies' moved an energy of adsorption by up to 0.03 eV (1.5%), a wider cell (where the site was the same) by 0.02 eV (0.8%), and more held layers by 0.02 eV (0.9%), where the percentages are of those energies' mean size. ", "method": "Plane-wave PAW DFT in our DFT code. rev-vdW-DF2 made the structures and vibrations, from starts that learned potentials proposed, and r²SCAN+rVV10, optB88-vdW and RPBE are single points on those structures. optB88-vdW is close kin to rev-vdW-DF2, so their agreement shows little, and RPBE has no dispersion, so it binds large fragments too weakly. A star marks what is adsorbed. Each fragment is alone in its cell on a clean face, where a film that grows is crowded and rough. Energies are electronic, with no zero-point energy unless they say so. The slab is Mo64, with its lowest 32 atoms held, in a cell of 1.12 nm² by 25 Å, with a dipole correction. Its k-mesh is 2×2 shifted for structures and 3×3 for energies, which are extrapolated from a Gaussian smearing of 0.2 eV. Each energy had a search for lower electronic states. rev-vdW-DF2's also tested for a magnet, and the other methods have spin only where it found one. Wavenumbers are with the slab held still, so by the reduced mass the stretch of a bond to one of its atoms is too low, by up to about half where that atom is much the lighter. Reactants and products are each at their lowest found, and apart, from runs that aren't among those timed here. Atoms count as bonded within 1.22 times the sum of their covalent radii plus 0.1 Å, and hollows of different stacking aren't told apart.", "search": "The learned potential PET-MAD began 18 scans and 40 guesses with the bonds half made, and refined the lowest, which it also tried at 24 other places. Another learned potential climbed from 32 copies of the lowest tops. DFT tried 2 of the lowest paths, and a lower one may exist. Moves between sites and conformers are taken to be faster than the step. One calculator jumped between all these structures, which is the likely cause of any warning on its trajectory's energy.", "known_errors": ["Against 15 barriers of small molecules on Ru, Rh, Ir and NiAl, derived from measurements (three are those of functionals that match molecular beams, one of them RPBE), the mean absolute error was 0.41 eV (46% of the mean size) in rev-vdW-DF2, 0.50 (55%) in r²SCAN+rVV10, 0.35 (39%) in optB88-vdW and 0.16 (18%) in RPBE. On average rev-vdW-DF2 put the 7 from the gas 0.56 eV (77%) too low, the 5 splittings on the surface 0.29 eV (31%) too low and the 3 recombinations 0.28 eV (22%) too high. In rev-vdW-DF2, 29 differences between them of over 0.2 eV (0.87 on average) were 58% off, and 86% had the right sign. So rev-vdW-DF2 missed our pass mark (0.2 eV and 25%, with differences under 50% off and 85% right in sign). RPBE met it. Trends between faces are barely tested. No measured case had a halogen, a precursor or a large ligand, or was on Mo or a silicide.", "In all 26 whole reactions that were checked against tabulated enthalpies (of metal halides, carbonyls and RuO₄), all four methods put the way from the gaseous precursor to the film too far uphill, by a mean 1.6 to 1.9 eV a molecule (47% to 57% of the mean size). Their spread doesn't show this error, and how it's shared among the steps is unknown.", "A random 162 steps were searched again on PET-MAD alone, about three times as hard and from another seed. In rev-vdW-DF2 its top was over 0.1 eV lower (about 14% of a typical barrier) in 24, and that much higher in 11. Only 10 of the lower ones were converged saddles that lead to the products, and those were at most 0.5 eV lower.", "As a test of the program alone, VASP made r²SCAN+rVV10 single points on the same structures for 1099 steps of smaller fragments without spin. Its barriers differed from our DFT code's by a mean 0.004 eV (0.6% of their mean size), and by at most 0.03."], "outcome": "The top is a saddle that was converged on DFT's forces, with a negative curvature along its mode. DFT relaxations from its two sides gave the structures before and after it. Those could stop at 0.05 eV/Å, so either may be a shelf and no true minimum.", "top_above_the_reactants_eV": {"optB88-vdW": 0.15}, "reaction_energy_eV": {"rev-vdW-DF2": -0.22, "r²SCAN+rVV10": -0.27, "optB88-vdW": -0.23, "RPBE": -0.55, "range": "0.33 eV, 104% of their mean size (0.05 eV without RPBE)", "signs": "agree"}, "rates": {"about": "By transition-state theory, at kT/h over the highest in free energy of the top and the two sides, with no tunnelling, diffusion or count of equivalent paths. Where two fragments meet, a constant is per site, and is to be multiplied by both coverages. The adsorbate's atoms vibrate harmonically on a rigid slab, with imaginary modes and those under 50 cm⁻¹ raised to that, which understates the entropy of what is loosely bound.", "°C": [200, 300, 400], "forward": {"rev-vdW-DF2_zero_point_change_to_the_top_eV": -0.04, "rev-vdW-DF2_prefactor_over_the_top_at_300_°C_per_s": "1.7e+13", "log10_rate_constant_per_s": {"rev-vdW-DF2": [11.9, 12.1, 12.3], "r²SCAN+rVV10": [11.8, 12.1, 12.3], "optB88-vdW": [12.0, 12.3, 12.4], "RPBE": [13.0, 13.1, 13.1], "range": [1.2, 1.0, 0.8], "range_without_RPBE": [0.2, 0.2, 0.1]}}, "backward": {"rev-vdW-DF2_zero_point_change_to_the_top_eV": -0.05, "rev-vdW-DF2_prefactor_over_the_top_at_300_°C_per_s": "1.9e+13", "log10_rate_constant_per_s": {"rev-vdW-DF2": [9.7, 10.4, 10.9], "r²SCAN+rVV10": [9.1, 9.9, 10.5], "optB88-vdW": [9.7, 10.4, 10.9], "RPBE": [7.2, 8.4, 9.2], "range": [2.5, 2.0, 1.7], "range_without_RPBE": [0.6, 0.5, 0.4]}}}, "in_rev-vdW-DF2": {"apart": {"AlHBr*": "Al to 3 Mo; Br to 3 Mo", "AlBr*": "Al to 4 Mo", "H*": "H to 3 Mo"}, "along_the_path": {"before": {"eV_against_the_top_on_the_structures_mesh": -0.03, "parting_Al1–H3_Å": 1.88, "bonded": "Al to 3 Mo; H to 1 Mo"}, "top": {"eV_against_the_top_on_the_structures_mesh": 0.0, "parting_Al1–H3_Å": 2.19, "bonded": "Al to 3 Mo; H to 1 Mo"}, "after": {"eV_against_the_top_on_the_structures_mesh": -0.45, "parting_Al1–H3_Å": 3.84, "bonded": "Al to 4 Mo; H to 3 Mo"}}, "at_the_top": {"bonds_to_the_slab_Å": {"Al1–Mo(s)": [2.56, 2.76, 2.77], "H3–Mo(s)": [1.8]}, "own_bonds_Å": {"Al1–Br2": 2.26}, "bader_charge_e": -0.0, "bader_charges_e": {"Al1": 1.19, "Br2": -0.76, "H3": -0.43}, "work_function_eV": {"clean": 4.84, "with_it": 5.19}, "d_band_centre_of_the_bonded_atoms_when_clean_eV": -0.21, "largest_move_of_a_slab_atom_Å": 0.06, "wavenumbers_cm-1": "460i 26 29 98 115 137 282 476 1575", "structure_Å": "Al1 0.00 0.00 2.12; Br2 -0.19 0.13 4.37; H3 1.68 -1.35 1.73; Mo(s) -1.54 -0.84 -0.01; Mo(s) 1.24 -0.86 0.05; Mo(s) 0.31 1.76 0.00"}}, "notes": ["In RPBE the top lies below the reactants or the products, so the barrier is only the rise to the higher of those."], "doubts": ["Some of these results are doubtful; see the notes after them."], "notes_on_the_results": {"doubts": ["AlHBr* is 0.15 eV higher in rev-vdW-DF2 in the lowest pose found with no bond past the usual limit."]}, "run_times": ["a search for a fragment's poses with the learned potential PET-MAD (67 atoms): 121 s on 16 vCPUs (AMD EPYC).", "a search for a step's saddles with the learned potential PET-MAD (67 atoms): 293 s on 16 vCPUs (AMD EPYC).", "rev-vdW-DF2 search for a saddle and its ends in our DFT code, with the learned potential PET-MAD choosing the steps, 2 runs (67 atoms): 194 to 668 s each on 16 vCPUs (AMD EPYC).", "rev-vdW-DF2 relaxation of a slab in our DFT code (64 atoms): 29 s on 16 vCPUs (AMD EPYC).", "rev-vdW-DF2 single point on a slab in our DFT code, with a search for lower electronic states, 3 runs (64 to 67 atoms): 20 to 522 s each on 16 vCPUs (AMD EPYC, Intel Xeon).", "r²SCAN+rVV10 single point on a slab in our DFT code, with a search for lower electronic states, 2 runs (64 to 67 atoms): 166 to 349 s each on 16 vCPUs (AMD EPYC, Intel Xeon).", "optB88-vdW single point on a slab in our DFT code, with a search for lower electronic states, 2 runs (64 to 67 atoms): 41 to 48 s each on 16 vCPUs (AMD EPYC).", "RPBE single point on a slab in our DFT code, with a search for lower electronic states, 2 runs (64 to 67 atoms): 36 to 45 s each on 16 vCPUs (AMD EPYC).", "searches for saddles and their ends with a learned potential, and not DFT (67 atoms): 9 s on one shared H100.", "rev-vdW-DF2 force constants of an adsorbate by finite differences in our DFT code (67 atoms): 524 s on 16 vCPUs (Intel Xeon)."]}